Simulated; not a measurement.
{"material": "amorphous B₂O₃ on InGaP₂", "family": "amorphous insulators on silicon, germanium and other cubic channels", "design": {"channel": "InGaP2", "host": "B", "guest": null, "share": 0.2, "nitrogen": 0}, "what": "one periodic stack of amorphous B₂O₃ and InGaP₂(001), with two interfaces", "formula": "Ga24In24B66O111P40", "method": "A stack is periodic, with two abrupt interfaces on InGaP₂(001), and has no native oxide, interlayer, hydrogen or fixed charge. Both of the channel's faces end in Ga and In. The insulator has just enough extra anions to take the electrons of the faces' cut bonds. The channel is an unstrained, ordered cell of eight atoms, and not a random alloy. The insulator was melted and quenched between the faces by the learned potential PET-MAD, with every mass set to 25 u, under restraints that keep the channel whole, its back bonds free of anions, the anions apart and the film unpolarised. Then r²SCAN relaxed it for up to about eight steps at one k-point, with the channel's inner planes held, and lined up the two sides by the potentials at their atoms. The insulator's edges are medians over 6 cells of the glass alone, which PET-MAD quenched and r²SCAN relaxed. They are from PBE0 with 1/ε∞ of exact exchange, in one snapshot of PET-MAD's zero-point and 300 K vibrations. The channel's edges are HSE06's at r²SCAN's lattice, with the valence edge raised as spin–orbit coupling raises r²SCAN's. The code is our DFT code, but for the channel's lattice and spin–orbit shift and the glass's ε∞, which are VASP's.", "check_against_measurements": {"summary": "This method failed its check, against internal photoemission from one group on 12 channels and photoemission from seven groups on silicon. Between channels, a change in the insulator's conduction edge over the channel's valence edge was 0.68 eV off (root mean square), where 0.5 was allowed and predicting no change gives 0.70. A change of insulator was 0.69 eV off for electrons, against 0.64, and 0.87 for holes, against 0.92. Without silica, both were about twice as far off as predicting no change. Against internal photoemission, the conduction edges of insulators other than silica lay 0.5 eV too low on silicon, on average, and 0.5 eV too high on germanium. Barriers for holes were 0.7 eV too high on average, and Al₂O₃'s and HfO₂'s on silicon 0.9 to 2.3 eV too high. Nine of the alloy channels weren't compared, SiGe among them. The channel's gap, which the barrier for electrons subtracts, is unchecked, as are the density, the permittivity and the bonds.", "properties": {}}, "caveats": ["The potential feels no long-range field, and it sets where the ions near the interface end up, and so the interface's dipole. Melting eight pairs again in r²SCAN moved their mean barriers by up to 0.7 eV, and the standard errors leave that out.", "A stack has a gap if r²SCAN gives it over 0.3 eV at its one k-point. The others are averaged in, and the mean is unsound if they are the majority.", "By our own rule, a cell is partly crystallised if its cations' strongest Bragg peak is over half a perfect crystal's. Glassy ones have 0.15 to 0.4 of it, and some lie between.", "The hybrid's gaps of these glasses can miss those of real films by about 2 eV either way. Silica's is 9.9 eV against a measured 8.9 (Afanas'ev and Stesmans, 2000)."], "this_stack": {"electron_barrier_ev": 4.478, "hole_barrier_ev": 4.164, "r2scan_gap_at_one_k_point_ev": 2.182}, "mean_of_all_stacks": {"electron_barrier_ev": 4.426, "hole_barrier_ev": 4.216, "percent_with_a_gap": 100.0}, "partly_crystallised": false, "strongest_bragg_peak_of_the_cations": 0.135, "mean_atom_of_the_channel_faces": {"bonds_to_insulator_anions": 2.125, "bonds_to_insulator_cations": 0.0, "bonds_along_the_face": 0.0, "share_with_under_four_bonds": 0.0}, "largest_force_left_ev_angstrom": 0.211, "quench_ps": 14.1, "structure_from_learned_potential": {"lattice_angstrom": [[11.355, 0.0, 0.0], [0.0, 11.355, 0.0], [0.0, 0.0, 34.904]], "sites_fractional": [["Ga", 0.9894, 0.0214, 0.4126], ["In", 0.2401, 0.1968, 0.4154], ["Ga", 0.0129, 0.4838, 0.3999], ["In", 0.2262, 0.739, 0.406], ["Ga", 0.5304, 0.0047, 0.3973], ["In", 0.7414, 0.2627, 0.3994], ["Ga", 0.5174, 0.5245, 0.4079], ["In", 0.7504, 0.7162, 0.4051], ["P", 0.1376, 0.3548, 0.3686], ["P", 0.3906, 0.1243, 0.3656], ["P", 0.0981, 0.8782, 0.3696], ["P", 0.3834, 0.6313, 0.3683], ["P", 0.6044, 0.387, 0.363], ["P", 0.887, 0.1343, 0.3652], ["P", 0.6339, 0.8637, 0.3631], ["P", 0.8971, 0.6139, 0.3634], ["Ga", 0.006, 0.2532, 0.3256], ["In", 0.2475, 0.9965, 0.3275], ["Ga", 0.0011, 0.7505, 0.3253], ["In", 0.2534, 0.4987, 0.3267], ["Ga", 0.4969, 0.2507, 0.3246], ["In", 0.7559, 0.0037, 0.3246], ["Ga", 0.5013, 0.7534, 0.3254], ["In", 0.7513, 0.5001, 0.3238], ["P", 0.1144, 0.125, 0.2846], ["P", 0.3856, 0.375, 0.2846], ["P", 0.1144, 0.625, 0.2846], ["P", 0.3856, 0.875, 0.2846], ["P", 0.6144, 0.125, 0.2846], ["P", 0.8856, 0.375, 0.2846], ["P", 0.6144, 0.625, 0.2846], ["P", 0.8856, 0.875, 0.2846], ["Ga", 0.0, 0.0, 0.244], ["In", 0.25, 0.25, 0.244], ["Ga", 0.0, 0.5, 0.244], ["In", 0.25, 0.75, 0.244], ["Ga", 0.5, 0.0, 0.244], ["In", 0.75, 0.25, 0.244], ["Ga", 0.5, 0.5, 0.244], ["In", 0.75, 0.75, 0.244], ["P", 0.1144, 0.375, 0.2033], ["P", 0.3856, 0.125, 0.2033], ["P", 0.1144, 0.875, 0.2033], ["P", 0.3856, 0.625, 0.2033], ["P", 0.6144, 0.375, 0.2033], ["P", 0.8856, 0.125, 0.2033], ["P", 0.6144, 0.875, 0.2033], ["P", 0.8856, 0.625, 0.2033], ["Ga", 0.0, 0.25, 0.1627], ["In", 0.25, 0.0, 0.1627], ["Ga", 0.0, 0.75, 0.1627], ["In", 0.25, 0.5, 0.1627], ["Ga", 0.5, 0.25, 0.1627], ["In", 0.75, 0.0, 0.1627], ["Ga", 0.5, 0.75, 0.1627], ["In", 0.75, 0.5, 0.1627], ["P", 0.1144, 0.125, 0.122], ["P", 0.3856, 0.375, 0.122], ["P", 0.1144, 0.625, 0.122], ["P", 0.3856, 0.875, 0.122], ["P", 0.6144, 0.125, 0.122], ["P", 0.8856, 0.375, 0.122], ["P", 0.6144, 0.625, 0.122], ["P", 0.8856, 0.875, 0.122], ["Ga", 0.0052, 0.9975, 0.0834], ["In", 0.2505, 0.2514, 0.0796], ["Ga", 0.0024, 0.4998, 0.0818], ["In", 0.2514, 0.7492, 0.081], ["Ga", 0.5002, 0.9982, 0.0824], ["In", 0.7488, 0.2513, 0.0821], ["Ga", 0.4964, 0.5029, 0.0806], ["In", 0.7535, 0.744, 0.0809], ["P", 0.129, 0.395, 0.0392], ["P", 0.3768, 0.1068, 0.0396], ["P", 0.1109, 0.874, 0.0424], ["P", 0.3849, 0.6266, 0.0387], ["P", 0.6078, 0.3706, 0.0405], ["P", 0.8978, 0.1296, 0.0445], ["P", 0.6207, 0.8807, 0.0425], ["P", 0.8792, 0.6076, 0.0411], ["Ga", 0.0123, 0.2602, 0.0076], ["In", 0.2473, 0.9777, 0.996], ["Ga", 0.9974, 0.7385, 0.005], ["In", 0.2275, 0.5475, 0.9914], ["Ga", 0.5129, 0.2178, 0.0067], ["In", 0.7673, 0.0032, 0.0064], ["Ga", 0.5072, 0.7561, 0.0033], ["In", 0.7581, 0.4647, 0.9981], ["O", 0.2909, 0.3447, 0.7744], ["O", 0.2987, 0.0284, 0.5028], ["O", 0.2812, 0.1395, 0.7681], ["O", 0.2582, 0.3129, 0.5822], ["B", 0.5279, 0.1721, 0.8038], ["O", 0.739, 0.4069, 0.5459], ["B", 0.3469, 0.1406, 0.4963], ["B", 0.3176, 0.9477, 0.5313], ["O", 0.8936, 0.8081, 0.5952], ["O", 0.0216, 0.0441, 0.7118], ["B", 0.6428, 0.2293, 0.7414], ["B", 0.027, 0.0164, 0.7937], ["O", 0.1094, 0.1663, 0.9787], ["B", 0.4153, 0.5193, 0.5548], ["B", 0.8274, 0.3597, 0.5253], ["B", 0.1155, 0.4672, 0.724], ["O", 0.8881, 0.3223, 0.72], ["O", 0.4818, 0.2403, 0.8328], ["B", 0.1838, 0.8688, 0.92], ["O", 0.7549, 0.753, 0.934], ["O", 0.1703, 0.6366, 0.8832], ["B", 0.0071, 0.2112, 0.8979], ["B", 0.4772, 0.9998, 0.8387], ["O", 0.5891, 0.4017, 0.6492], ["O", 0.296, 0.6947, 0.8331], ["O", 0.4621, 0.4447, 0.4498], ["B", 0.9128, 0.3541, 0.4628], ["B", 0.1645, 0.1326, 0.6248], ["O", 0.6626, 0.0288, 0.6612], ["B", 0.0469, 0.1053, 0.6794], ["O", 0.3049, 0.7701, 0.6442], ["B", 0.8453, 0.2835, 0.9465], ["B", 0.3287, 0.6534, 0.7979], ["B", 0.5064, 0.6161, 0.6733], ["B", 0.0115, 0.6336, 0.8217], ["B", 0.4716, 0.4286, 0.6457], ["B", 0.0265, 0.2983, 0.5169], ["O", 0.6495, 0.1096, 0.9176], ["O", 0.7238, 0.2858, 0.9467], ["O", 0.4668, 0.7233, 0.6849], ["O", 0.6945, 0.7827, 0.5184], ["B", 0.4335, 0.8501, 0.4594], ["O", 0.4956, 0.2396, 0.9535], ["O", 0.3477, 0.7266, 0.7678], ["O", 0.9953, 0.6631, 0.5595], ["B", 0.4319, 0.1891, 0.8639], ["B", 0.6038, 0.1687, 0.457], ["O", 0.9678, 0.6889, 0.6637], ["O", 0.6609, 0.9274, 0.8861], ["O", 0.7611, 0.5507, 0.9482], ["B", 0.9977, 0.2984, 0.7077], ["B", 0.7827, 0.3658, 0.709], ["O", 0.3329, 0.2055, 0.4652], ["O", 0.5666, 0.0535, 0.5543], ["O", 0.8651, 0.797, 0.4418], ["O", 0.8988, 0.3413, 0.977], ["O", 0.9922, 0.8339, 0.7104], ["O", 0.9308, 0.3176, 0.5405], ["O", 0.979, 0.1311, 0.7928], ["O", 0.297, 0.8276, 0.9123], ["O", 0.6015, 0.2889, 0.4519], ["O", 0.5638, 0.3946, 0.5087], ["B", 0.2067, 0.7095, 0.6352], ["B", 0.6928, 0.9991, 0.9152], ["B", 0.3193, 0.0386, 0.75], ["O", 0.4857, 0.5352, 0.5807], ["B", 0.171, 0.1915, 0.9461], ["B", 0.6493, 0.186, 0.9488], ["O", 0.5193, 0.9719, 0.6142], ["O", 0.3015, 0.9315, 0.7667], ["O", 0.1322, 0.2672, 0.5313], ["O", 0.6141, 0.6659, 0.9777], ["O", 0.6314, 0.1114, 0.4233], ["O", 0.3145, 0.4865, 0.9447], ["O", 0.9875, 0.2012, 0.8596], ["B", 0.3072, 0.2864, 0.6175], ["O", 0.5219, 0.0503, 0.8063], ["O", 0.3804, 0.0474, 0.7163], ["B", 0.1714, 0.2427, 0.5675], ["O", 0.1272, 0.1493, 0.5877], ["B", 0.2436, 0.7845, 0.4918], ["B", 0.1046, 0.6595, 0.5749], ["B", 0.092, 0.7263, 0.8771], ["O", 0.1074, 0.6698, 0.9761], ["B", 0.8091, 0.8421, 0.9512], ["O", 0.6458, 0.5805, 0.5195], ["O", 0.0916, 0.8254, 0.8986], ["O", 0.007, 0.7142, 0.8489], ["O", 0.771, 0.4433, 0.6796], ["O", 0.8601, 0.8682, 0.6588], ["B", 0.8146, 0.9002, 0.4522], ["O", 0.0304, 0.93, 0.7676], ["O", 0.1462, 0.7179, 0.4847], ["O", 0.6938, 0.8989, 0.4626], ["O", 0.2927, 0.1952, 0.951], ["O", 0.3786, 0.9607, 0.5645], ["O", 0.0178, 0.2214, 0.678], ["B", 0.8208, 0.8584, 0.6218], ["O", 0.2981, 0.8202, 0.7097], ["O", 0.0378, 0.5375, 0.7043], ["B", 0.0579, 0.6179, 0.6767], ["O", 0.6584, 0.4989, 0.8664], ["O", 0.8819, 0.8416, 0.9824], ["B", 0.6491, 0.4624, 0.5254], ["O", 0.6247, 0.5918, 0.6757], ["B", 0.6072, 0.1053, 0.6851], ["O", 0.5123, 0.8239, 0.4873], ["O", 0.3941, 0.8418, 0.9732], ["O", 0.7138, 0.9007, 0.6108], ["O", 0.181, 0.5726, 0.5622], ["O", 0.1574, 0.5144, 0.4955], ["O", 0.6276, 0.6154, 0.429], ["O", 0.495, 0.8841, 0.8487], ["O", 0.3223, 0.7868, 0.4611], ["O", 0.7736, 0.9606, 0.9432], ["B", 0.011, 0.1246, 0.8314], ["O", 0.2631, 0.8391, 0.5253], ["B", 0.6317, 0.9689, 0.6291], ["O", 0.018, 0.3177, 0.4778], ["O", 0.8997, 0.3866, 0.4253], ["O", 0.0171, 0.5594, 0.7966], ["O", 0.3983, 0.3467, 0.6308], ["O", 0.578, 0.2283, 0.7742], ["O", 0.4285, 0.5312, 0.6611], ["O", 0.6443, 0.1338, 0.9862], ["B", 0.1343, 0.6037, 0.4709], ["B", 0.3175, 0.8249, 0.7484], ["B", 0.8918, 0.7133, 0.5721], ["B", 0.3074, 0.249, 0.7524], ["B", 0.2829, 0.4634, 0.7685], ["B", 0.5511, 0.8759, 0.8831], ["O", 0.3638, 0.2562, 0.7173], ["B", 0.537, 0.3809, 0.4707], ["O", 0.9081, 0.2227, 0.9203], ["O", 0.5084, 0.4781, 0.9199], ["O", 0.1204, 0.2124, 0.9113], ["O", 0.0618, 0.0121, 0.8324], ["B", 0.013, 0.9369, 0.7285], ["O", 0.3682, 0.5709, 0.8827], ["O", 0.502, 0.1588, 0.6762], ["B", 0.9404, 0.798, 0.6769], ["O", 0.213, 0.5133, 0.7409], ["O", 0.5967, 0.1129, 0.491], ["O", 0.1646, 0.9546, 0.9456], ["O", 0.1082, 0.5895, 0.4326], ["B", 0.3561, 0.7682, 0.6801], ["O", 0.4258, 0.1776, 0.5246], ["B", 0.7099, 0.6729, 0.5335], ["O", 0.4371, 0.9244, 0.4305], ["B", 0.4875, 0.9958, 0.5777], ["B", 0.6618, 0.4795, 0.6676], ["O", 0.6606, 0.1301, 0.7194], ["O", 0.094, 0.3489, 0.7247], ["O", 0.8154, 0.3608, 0.4857], ["O", 0.2609, 0.1933, 0.6381], ["O", 0.7917, 0.6557, 0.5611], ["B", 0.5305, 0.1194, 0.5239], ["O", 0.1458, 0.7332, 0.6022], ["O", 0.1174, 0.0835, 0.4328], ["O", 0.3955, 0.2558, 0.8941], ["B", 0.7073, 0.6547, 0.9529], ["B", 0.2788, 0.6324, 0.8664], ["B", 0.4118, 0.1557, 0.7019], ["O", 0.6851, 0.3356, 0.7303], ["O", 0.1668, 0.6247, 0.6603], ["B", 0.3895, 0.5128, 0.9165], ["B", 0.6348, 0.8338, 0.4889], ["O", 0.5054, 0.8292, 0.9162], ["O", 0.3401, 0.5046, 0.5265], ["O", 0.4214, 0.0684, 0.8661], ["B", 0.5853, 0.4884, 0.8917], ["O", 0.1054, 0.0579, 0.6488], ["B", 0.3932, 0.2303, 0.932], ["B", 0.2213, 0.5299, 0.5289], ["O", 0.8701, 0.0049, 0.4476], ["O", 0.3413, 0.5341, 0.7935], ["B", 0.3967, 0.8336, 0.9333]]}, "structure_after_r2scan": {"lattice_angstrom": [[11.355, 0.0, 0.0], [0.0, 11.355, 0.0], [0.0, 0.0, 34.904]], "sites_fractional": [["Ga", 0.9829, 0.0247, 0.4125], ["In", 0.2311, 0.2028, 0.4152], ["Ga", 0.002, 0.4906, 0.4009], ["In", 0.2238, 0.7435, 0.4045], ["Ga", 0.5209, 0.0051, 0.3975], ["In", 0.7389, 0.2684, 0.402], ["Ga", 0.5148, 0.519, 0.403], ["In", 0.7403, 0.7132, 0.4066], ["P", 0.1278, 0.3595, 0.3699], ["P", 0.3846, 0.1281, 0.3659], ["P", 0.0928, 0.8794, 0.3688], ["P", 0.3793, 0.6336, 0.3672], ["P", 0.6064, 0.3831, 0.3606], ["P", 0.8816, 0.1396, 0.3661], ["P", 0.6292, 0.865, 0.3643], ["P", 0.8904, 0.6193, 0.3635], ["Ga", 0.0035, 0.2535, 0.3256], ["In", 0.2457, 0.9959, 0.3278], ["Ga", 0.0004, 0.7503, 0.3248], ["In", 0.2499, 0.4968, 0.3269], ["Ga", 0.4952, 0.248, 0.3241], ["In", 0.7546, 0.0031, 0.3254], ["Ga", 0.5007, 0.7537, 0.325], ["In", 0.7522, 0.5003, 0.3232], ["P", 0.1144, 0.125, 0.2846], ["P", 0.3856, 0.375, 0.2846], ["P", 0.1144, 0.625, 0.2846], ["P", 0.3856, 0.875, 0.2846], ["P", 0.6144, 0.125, 0.2846], ["P", 0.8856, 0.375, 0.2846], ["P", 0.6144, 0.625, 0.2846], ["P", 0.8856, 0.875, 0.2846], ["Ga", 0.0, 0.0, 0.244], ["In", 0.25, 0.25, 0.244], ["Ga", 0.0, 0.5, 0.244], ["In", 0.25, 0.75, 0.244], ["Ga", 0.5, 0.0, 0.244], ["In", 0.75, 0.25, 0.244], ["Ga", 0.5, 0.5, 0.244], ["In", 0.75, 0.75, 0.244], ["P", 0.1144, 0.375, 0.2033], ["P", 0.3856, 0.125, 0.2033], ["P", 0.1144, 0.875, 0.2033], ["P", 0.3856, 0.625, 0.2033], ["P", 0.6144, 0.375, 0.2033], ["P", 0.8856, 0.125, 0.2033], ["P", 0.6144, 0.875, 0.2033], ["P", 0.8856, 0.625, 0.2033], ["Ga", 0.0, 0.25, 0.1627], ["In", 0.25, 0.0, 0.1627], ["Ga", 0.0, 0.75, 0.1627], ["In", 0.25, 0.5, 0.1627], ["Ga", 0.5, 0.25, 0.1627], ["In", 0.75, 0.0, 0.1627], ["Ga", 0.5, 0.75, 0.1627], ["In", 0.75, 0.5, 0.1627], ["P", 0.1144, 0.125, 0.122], ["P", 0.3856, 0.375, 0.122], ["P", 0.1144, 0.625, 0.122], ["P", 0.3856, 0.875, 0.122], ["P", 0.6144, 0.125, 0.122], ["P", 0.8856, 0.375, 0.122], ["P", 0.6144, 0.625, 0.122], ["P", 0.8856, 0.875, 0.122], ["Ga", 0.003, 0.9978, 0.0838], ["In", 0.2491, 0.2532, 0.0799], ["Ga", 0.0004, 0.5017, 0.0819], ["In", 0.2509, 0.751, 0.0802], ["Ga", 0.4993, 0.9976, 0.0823], ["In", 0.7473, 0.2531, 0.0821], ["Ga", 0.495, 0.5042, 0.081], ["In", 0.7512, 0.7461, 0.0807], ["P", 0.1261, 0.3964, 0.0394], ["P", 0.3724, 0.1076, 0.04], ["P", 0.1055, 0.8751, 0.0417], ["P", 0.3849, 0.6258, 0.0385], ["P", 0.6078, 0.3754, 0.0408], ["P", 0.8942, 0.1283, 0.0447], ["P", 0.6173, 0.8796, 0.0414], ["P", 0.8765, 0.6088, 0.0411], ["Ga", 0.0062, 0.2614, 0.009], ["In", 0.2198, 0.0056, 0.9967], ["Ga", 0.9918, 0.7391, 0.004], ["In", 0.2239, 0.5498, 0.9917], ["Ga", 0.5127, 0.2201, 0.0097], ["In", 0.7618, 0.0052, 0.0057], ["Ga", 0.5114, 0.7483, 0.0015], ["In", 0.755, 0.4688, 0.9965], ["O", 0.2071, 0.2952, 0.7822], ["O", 0.2825, 0.0412, 0.5016], ["O", 0.2202, 0.0886, 0.7765], ["O", 0.1946, 0.2751, 0.5872], ["B", 0.4969, 0.1933, 0.8023], ["O", 0.6933, 0.4343, 0.5456], ["B", 0.3277, 0.1555, 0.4969], ["B", 0.2956, 0.9602, 0.5302], ["O", 0.8542, 0.7921, 0.607], ["O", 0.0022, 0.9992, 0.7179], ["B", 0.5991, 0.2425, 0.7394], ["B", 0.9831, 0.0023, 0.8024], ["O", 0.1123, 0.1694, 0.9807], ["B", 0.3393, 0.4484, 0.5521], ["B", 0.7934, 0.4015, 0.5279], ["B", 0.0483, 0.4195, 0.7246], ["O", 0.8297, 0.2932, 0.7039], ["O", 0.4512, 0.2575, 0.8322], ["B", 0.1941, 0.8754, 0.9201], ["O", 0.7515, 0.759, 0.9325], ["O", 0.1721, 0.6283, 0.8938], ["B", 0.0076, 0.2244, 0.9011], ["B", 0.4709, 0.0167, 0.838], ["O", 0.527, 0.3787, 0.6448], ["O", 0.27, 0.6627, 0.8353], ["O", 0.4579, 0.4153, 0.4389], ["B", 0.889, 0.378, 0.4677], ["B", 0.1183, 0.0832, 0.6283], ["O", 0.6173, 0.0219, 0.6667], ["B", 0.0095, 0.0499, 0.6828], ["O", 0.2409, 0.7437, 0.6472], ["B", 0.8377, 0.2815, 0.947], ["B", 0.2682, 0.608, 0.8006], ["B", 0.4502, 0.5976, 0.667], ["B", 0.9832, 0.6037, 0.843], ["B", 0.4088, 0.405, 0.6433], ["B", 0.9646, 0.282, 0.5227], ["O", 0.6361, 0.1124, 0.9188], ["O", 0.7169, 0.288, 0.9469], ["O", 0.4126, 0.7004, 0.6829], ["O", 0.6718, 0.7949, 0.5186], ["B", 0.4145, 0.8545, 0.458], ["O", 0.4998, 0.2431, 0.955], ["O", 0.2746, 0.6707, 0.7673], ["O", 0.9301, 0.6516, 0.5626], ["B", 0.4218, 0.2026, 0.8652], ["B", 0.5969, 0.1727, 0.4584], ["O", 0.9001, 0.6645, 0.6753], ["O", 0.662, 0.9396, 0.8835], ["O", 0.7776, 0.5569, 0.947], ["B", 0.9392, 0.2516, 0.7004], ["B", 0.7308, 0.3543, 0.6972], ["O", 0.31, 0.2242, 0.4671], ["O", 0.5425, 0.0583, 0.5548], ["O", 0.8505, 0.7969, 0.4439], ["O", 0.8926, 0.3378, 0.9776], ["O", 0.9212, 0.8056, 0.7237], ["O", 0.8768, 0.3307, 0.5449], ["O", 0.9573, 0.1232, 0.7986], ["O", 0.3032, 0.8322, 0.9093], ["O", 0.623, 0.2935, 0.4577], ["O", 0.53, 0.4206, 0.5029], ["B", 0.1409, 0.6834, 0.64], ["B", 0.6879, 0.0069, 0.9144], ["B", 0.2683, 0.9916, 0.7587], ["O", 0.4195, 0.456, 0.5752], ["B", 0.1726, 0.2127, 0.9491], ["B", 0.6338, 0.1919, 0.9497], ["O", 0.4869, 0.9798, 0.6148], ["O", 0.2505, 0.8812, 0.7732], ["O", 0.0597, 0.2296, 0.5382], ["O", 0.6288, 0.6602, 0.9792], ["O", 0.6134, 0.1199, 0.4236], ["O", 0.3246, 0.4802, 0.9487], ["O", 0.0031, 0.2059, 0.8627], ["B", 0.2472, 0.2496, 0.6222], ["O", 0.4985, 0.0711, 0.8041], ["O", 0.338, 0.0069, 0.727], ["B", 0.1082, 0.2025, 0.5729], ["O", 0.0751, 0.1023, 0.592], ["B", 0.2286, 0.7859, 0.4927], ["B", 0.0408, 0.6366, 0.5767], ["B", 0.0869, 0.7126, 0.89], ["O", 0.1004, 0.6668, 0.9752], ["B", 0.806, 0.8481, 0.9497], ["O", 0.5842, 0.606, 0.5255], ["O", 0.0949, 0.8216, 0.9054], ["O", 0.9848, 0.6851, 0.8698], ["O", 0.7176, 0.4279, 0.6668], ["O", 0.8022, 0.8484, 0.6697], ["B", 0.8019, 0.9026, 0.4518], ["O", 0.972, 0.9118, 0.7782], ["O", 0.1374, 0.7094, 0.4899], ["O", 0.6796, 0.9061, 0.4617], ["O", 0.2937, 0.2176, 0.9544], ["O", 0.3508, 0.9744, 0.5645], ["O", 0.9596, 0.1573, 0.6769], ["B", 0.7752, 0.8444, 0.6315], ["O", 0.2464, 0.7878, 0.7131], ["O", 0.9733, 0.4956, 0.7064], ["B", 0.9915, 0.5897, 0.6835], ["O", 0.6656, 0.4677, 0.8693], ["O", 0.8795, 0.8457, 0.9807], ["B", 0.6016, 0.4874, 0.5258], ["O", 0.569, 0.5754, 0.6649], ["B", 0.5575, 0.0944, 0.6909], ["O", 0.494, 0.8399, 0.4865], ["O", 0.4026, 0.8172, 0.969], ["O", 0.675, 0.8936, 0.6171], ["O", 0.1136, 0.5511, 0.561], ["O", 0.089, 0.5107, 0.4929], ["O", 0.6189, 0.6061, 0.4288], ["O", 0.495, 0.9014, 0.8457], ["O", 0.3056, 0.788, 0.4614], ["O", 0.769, 0.9666, 0.9421], ["B", 0.9942, 0.1198, 0.8369], ["O", 0.2433, 0.8518, 0.5241], ["B", 0.5925, 0.9663, 0.6333], ["O", 0.9593, 0.2921, 0.4832], ["O", 0.8888, 0.3984, 0.4287], ["O", 0.9882, 0.532, 0.8171], ["O", 0.33, 0.3177, 0.6372], ["O", 0.5396, 0.2563, 0.7729], ["O", 0.3701, 0.5138, 0.6555], ["O", 0.6402, 0.1369, 0.9877], ["B", 0.1064, 0.6081, 0.4706], ["B", 0.2606, 0.7792, 0.752], ["B", 0.8369, 0.7098, 0.5797], ["B", 0.238, 0.2004, 0.7614], ["B", 0.2019, 0.4146, 0.7755], ["B", 0.5534, 0.8864, 0.8797], ["O", 0.2993, 0.2126, 0.7273], ["B", 0.5322, 0.3823, 0.4663], ["O", 0.9017, 0.2215, 0.9204], ["O", 0.5166, 0.4831, 0.9231], ["O", 0.1161, 0.2487, 0.9169], ["O", 0.0182, 0.9992, 0.841], ["B", 0.963, 0.907, 0.739], ["O", 0.3674, 0.5604, 0.8852], ["O", 0.4431, 0.129, 0.6852], ["B", 0.8756, 0.7732, 0.689], ["O", 0.1364, 0.4627, 0.7467], ["O", 0.5713, 0.1158, 0.4911], ["O", 0.1827, 0.9727, 0.9418], ["O", 0.0975, 0.6038, 0.4315], ["B", 0.2992, 0.7415, 0.6817], ["O", 0.4072, 0.1901, 0.5255], ["B", 0.66, 0.6913, 0.5382], ["O", 0.4175, 0.9168, 0.4261], ["B", 0.4601, 0.0047, 0.5781], ["B", 0.6045, 0.4617, 0.6581], ["O", 0.6167, 0.1352, 0.7222], ["O", 0.033, 0.301, 0.7192], ["O", 0.8109, 0.438, 0.4903], ["O", 0.2093, 0.1512, 0.6419], ["O", 0.727, 0.6731, 0.5696], ["B", 0.5086, 0.1262, 0.5246], ["O", 0.0843, 0.6994, 0.6061], ["O", 0.118, 0.0762, 0.4306], ["O", 0.3947, 0.2679, 0.8965], ["B", 0.7175, 0.6572, 0.9522], ["B", 0.2698, 0.6155, 0.8715], ["B", 0.3578, 0.1174, 0.7123], ["O", 0.6386, 0.3427, 0.7225], ["O", 0.099, 0.6053, 0.6669], ["B", 0.3953, 0.5091, 0.9197], ["B", 0.6165, 0.8466, 0.4884], ["O", 0.5117, 0.8295, 0.9115], ["O", 0.2564, 0.4488, 0.5259], ["O", 0.4236, 0.0817, 0.8678], ["B", 0.5924, 0.4761, 0.8946], ["O", 0.0694, 0.0014, 0.6525], ["B", 0.3946, 0.2431, 0.9343], ["B", 0.1481, 0.5052, 0.5276], ["O", 0.859, 0.006, 0.4458], ["O", 0.2617, 0.4873, 0.7997], ["B", 0.4045, 0.8268, 0.9299]]}, "definitions": "The barrier for holes is the channel's valence edge less the insulator's, and that for electrons is the insulator's conduction edge less the channel's. By our own rule, the glass's valence edge passes over one filled level for every 20 anions, which in oxides usually puts it 0.2 to 0.7 eV under the highest, and with nitrogen can put it further. Its conduction edge passes over up to as many empty levels that are spread over fewer than ten atoms.", "run_times": ["r²SCAN and HSE06 on the channel's crystal in our DFT code (8 atoms): 85 s on 16 vCPUs (Intel Xeon).", "melt, quench and vibrations of the glass with PET-MAD, 6 runs (130 atoms): 1,594 to 1,760 s each on 4 vCPUs (Intel Xeon).", "r²SCAN relaxation of the glass in our DFT code, 6 runs (130 atoms): 505 to 1,236 s each on 16 vCPUs (AMD EPYC, Intel Xeon).", "levels of the glass in our DFT code, once with HSE06 and twice with dielectric-dependent PBE0, 6 runs (130 atoms): 222 to 370 s each on 16 vCPUs (AMD EPYC, Intel Xeon).", "melt and quench of the insulator on the channel with PET-MAD, 10 runs (265 atoms): 843 to 1,855 s each on 16 vCPUs (AMD EPYC, Intel Xeon).", "r²SCAN relaxation of the stack in our DFT code, 10 runs (265 atoms): 224 to 879 s each on 16 vCPUs (AMD EPYC, Intel Xeon)."]}